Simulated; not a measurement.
{"kind": "the pinning of a ferroelectric domain wall by a point defect", "material": "Hf₀.₅Zr₀.₅O₂ (ordered, in planes that alternate along c)", "phase": "the polar orthorhombic phase (Pca2₁), with its long axis a, its polar and spacer layers of oxygen stacked along b, and its polar axis c. Its non-polar parent is taken as the cubic fluorite", "condition": "on its own relaxed lattice", "wall": "180° wall on (010), with the tetragonal pattern kept and the polar layers in register", "domains": "B is A under the operation (−a,b,−c) about a cation's site of the cubic fluorite. The tetragonal pattern is the oxygen columns' alternating shift along a.", "route": "As the wall moves, each oxygen stays within its own tetrahedron of cations.", "defect": "Al in place of Hf paired with a vacancy of O, with a charge of +1", "site": "at (0, 0, 0) and (−0.25, −0.25, 0.25) of the non-polar parent's cell. The oxygen's site has 3 cation neighbours in A and 3 in B", "method": "Plane-wave PAW DFT at 0 K, with no applied field and no zero-point energy, in our DFT code, whose builds are named with the runs below. The main method is r²SCAN+rVV10, on whose forces the structures were relaxed. The periodic cell has 216 sites and two walls, and is 45 Å long. Its vectors are held at the clean cell's, midway through a step. The defect repeats every 7.3 Å along the wall, one to 53 Å², and every energy is for that area. A uniform background balances its charge, with no correction. Its images make a charged sheet, whose field can attract a wall that is more polarisable than a domain. One wall was put at 4 places, 5.0 Å apart. At each, the defect began on its own site, wherever the switching had carried that, and its diffusion wasn't searched. Deep in a domain the defect lies 13.3 Å or more from either wall. Each time DFT relaxed it, the learned potential PET-MAD then relaxed 11 shaken copies, and DFT tried the lowest other forms that it found, and those from the wall's other places, if any. PET-MAD also relaxed up to 24 starts each time with one nearby oxygen moved by about 1 Å. DFT tried up to three low forms from those, and any like forms from the other places, short of a hop, which lowered 1 of the 6 structures, by up to 0.02 eV. Switching carries one part of the defect along, and a wall that leaves it behind wasn't calculated. At its lowest place, the host's moves and any empty site count from a clean cell whose wall lies only about there, which can shift them by 0.1 Å or more. A climbing elastic band joins each place to the next. It began on the clean wall's path, and on another too where PET-MAD found a lower one from other orders of the moving rows. The values in r²SCAN, PBEsol, LDA and HSE06 are single points on the main method's structures, stretched to each one's own lattice, which tend to agree better than separate relaxations would. At this wall the LDA can favour the form halfway through a step, where it usually has no point. So its barriers, which count from a band's ends, can lie far under its highest climbs, as they did by 21 to 69% in three alloys that are rich in Zr. Our DFT code's energies are on a shifted 2×2×1 k-mesh, at a cutoff of 540 eV (510 in HSE06). Its search for lower electronic states was on for each of those points, which were closed shells, without spin.", "numerical_checks": "For 55 cases in AlN, GaN and ZnO, a cell of 1.5 or 2 times the area, with longer columns, changed 54 bindings by 0.012 eV on average (7% of their mean size, and 0.15 eV at most, though some under 0.04 eV rose by half or more), and one by 0.22 eV, or 46% (GaN's N vacancy with a charge of +3, which took another form in the wider cell). But the barrier through the defect, less the clean wall's, fell in 46 of the 47 that have one, on average by about 100% of its mean size, and in nine enough to change its sign. For three defects in PbTiO₃, at 2.25 times the area, those two changes were 27% and 87%. For six at HfO₂'s Pbca wall, at twice the area, they were 7% and 104%, and for a charged vacancy the second changed sign. At another of HfO₂'s (010) walls three bindings fell by 8 to 38%, most for a charged vacancy that had held the wall partway through a step. So barriers, and such bindings, hold only for the cell that is named. Other walls of fluorites, and the niobates, hadn't been compared so. In 16 cases VASP's bindings on the same structures differed by 4% on average. Three times as many shaken copies changed none of 15 defects in AlN, HfO₂ and PbTiO₃ by over 1 meV, but shakes can miss a lower form altogether. Only fluorites can have had such starts, and the method says if they did. ", "series": ["The 180° wall on (010), with the tetragonal pattern kept and the polar layers in register, moving so that each oxygen stays within its own tetrahedron of cations, in Hf₀.₅Zr₀.₅O₂ (ordered, in planes that alternate along c), on its own relaxed lattice, with a defect at (0, 0, 0) and (−0.25, −0.25, 0.25) of the non-polar parent's cell, in a supercell of 216 sites, changing the defect", "The 180° wall on (010), with the tetragonal pattern kept and the polar layers in register, moving so that each oxygen stays within its own tetrahedron of cations, with Al in place of a cation paired with a vacancy of O, with a charge of +1, at (0, 0, 0) and (−0.25, −0.25, 0.25) of the non-polar parent's cell, in a supercell of 216 sites, changing the crystal"], "lab_check": "No measured wall energy, barrier or binding energy was found for HfO₂ or ZrO₂, so these values are unchecked. Of the first twelve 180° walls calculated in Hf₀.₅Zr₀.₅O₂, the main method's lowest is the one that is locally Pbca, which is the one that has been imaged (PMC8814215). That is a weak test, since earlier calculations agree. A preprint's line scans find more La at two of HfO₂'s walls than in the domains (arXiv:2603.15041), and our mark, set beforehand, was that La paired with a vacancy binds by over 0.05 eV at more than half of the walls. It does so at four of the six that were calculated, one of them by only 0.07 eV, and the other two give no binding, since the vacancy hops. That too is weak, as it tests only a sign, and our rule for telling a hop was settled after those runs.", "doubts": ["The defect's own distortion blurs where the wall lies, so the wall's places are only numbered, as the bands join them. A wall can slide as it relaxes, and several starts can end as one, so the numbered places needn't be those where it was put, nor evenly spaced.", "Some of these results are doubtful; see the notes after them."], "frame": "The wall lies in the xy plane, with the domain A above it and B below, and a step moves it upwards, so that B grows. From the non-polar parent, A's cations are shifted against its anions towards +x, and B's towards −x, and at a 90° wall both towards +z as well. A row is a line of atoms along x.", "meanings": "The binding energy is how far the lowest of the wall's places lies below the defect deep in the domain that it prefers. It's about zero or negative for a defect that repels the wall. It's counted from the named site, and another may be far lower even in a domain. The highest climb is the largest rise from any place to a later one as the wall passes, where steps beyond those calculated are taken to have the clean barrier.", "binding_energy_eV": {"r²SCAN+rVV10": 1.15, "r²SCAN": 1.083, "PBEsol": 1.086, "LDA": 1.221, "HSE06": 1.11}, "energy_deep_in_B_less_that_deep_in_A_eV": {"r²SCAN+rVV10": 0.14, "r²SCAN": 0.132, "PBEsol": 0.072, "LDA": 0.077, "HSE06": 0.093}, "clean_wall's_barrier_eV": {"r²SCAN+rVV10": 0.141, "r²SCAN": 0.158, "PBEsol": 0.127, "LDA": 0.08, "HSE06": 0.145}, "highest_climb_to_pass_the_defect_upwards_and_downwards_eV": {"r²SCAN+rVV10": [1.43, 1.29], "r²SCAN": [1.373, 1.241], "PBEsol": [1.285, 1.213], "LDA": [1.378, 1.301], "HSE06": [1.348, 1.255]}, "agreement": "The methods agree on the sign of the defect's binding energy to the wall, and span 11% of the largest value. The methods agree on the sign of the highest climb to pass the defect, in the harder direction, less the clean wall's barrier, and span 11% of the largest value.", "as_the_wall_passes": {"states": ["defect deep in A", "wall at place 1", "defect deep in B"], "energies_eV": {"r²SCAN+rVV10": [0.0, -1.15, 0.14], "r²SCAN": [0.0, -1.083, 0.132], "PBEsol": [0.0, -1.086, 0.072], "LDA": [0.0, -1.221, 0.077], "HSE06": [0.0, -1.11, 0.093]}}, "in_r²SCAN+rVV10": {"clean_wall_energy_mJ_per_m2": 368, "single_domain": {"lattice_Å": {"a": 5.251, "b": 5.039, "c": 5.063}, "change_of_polarisation_as_the_wall_passes_by_Berry_phases_µC_per_cm2": 107.8}, "deep_in_A": {"Al in place of Hf": {"distances_to_the_nearest_counter_ions_Å": [1.81, 1.87, 1.88, 1.89, 1.98, 3.06, 3.19, 3.51], "Bader_charge": 2.59}, "a vacancy of O": {"distances_of_the_nearest_counter_ions_from_the_empty_site_Å": [2.14, 2.41, 2.43, 3.25]}, "from_the_first_part_to_the_second_Å": [0.56, -1.01, -2.14], "furthest_move_of_a_host_atom": "O, by 0.92 Å"}, "deep_in_B": {"Al in place of Hf": {"distances_to_the_nearest_counter_ions_Å": [1.91, 1.91, 1.95, 2.03, 2.04, 2.13, 3.32, 3.38], "Bader_charge": 2.59}, "a vacancy of O": {"distances_of_the_nearest_counter_ions_from_the_empty_site_Å": [2.27, 2.36, 2.38, 3.16]}, "from_the_first_part_to_the_second_Å": [2.02, -0.55, -1.13], "furthest_move_of_a_host_atom": "O, by 0.36 Å"}, "at_the_lowest_of_the_wall's_places": {"Al in place of Hf": {"distances_to_the_nearest_counter_ions_Å": [1.8, 1.83, 1.84, 1.92, 2.19, 2.82, 2.97, 3.16], "Bader_charge": 2.58}, "a vacancy of O": {"distances_of_the_nearest_counter_ions_from_the_empty_site_Å": [2.26, 2.56, 2.6, 2.62]}, "from_the_first_part_to_the_second_Å": [1.43, -1.29, -1.78], "furthest_move_of_a_host_atom": "O, by 0.38 Å"}}, "from_the_last_filled_level_to_the_first_empty_one_on_the_k-mesh_deep_in_A_deep_in_B_and_at_the_lowest_place_eV": {"about": "The charged sheet bends the bands across this cell, which can narrow these by 1 eV or more, and in a squat cell its images can widen them. So they're neither the crystal's gap nor a lone defect's level.", "r²SCAN+rVV10": [3.79, 3.57, 3.93], "HSE06": [4.84, 4.63, 5.0], "with_the_walls_and_no_defect": {"r²SCAN+rVV10": 4.5, "HSE06": 5.62}}, "structure_in_r²SCAN+rVV10": {"about": "The atoms within 3.9 Å of the first-named part of the defect at the lowest of the wall's places, in Å from it.", "atoms": ["Al 0.000 0.000 0.000", "O -1.067 -1.284 0.662", "O 1.349 0.957 0.777", "O -0.877 0.643 -1.490", "O -1.101 1.206 1.011", "O 1.396 -1.641 0.380", "O 1.659 1.239 -1.919", "O -1.099 -2.016 -1.876", "Zr -2.378 -0.375 2.046", "O 0.894 -0.938 2.882", "Zr -2.239 2.284 -0.372", "Hf 0.176 2.563 2.018", "Hf 0.171 -2.670 1.901", "Zr 2.678 -0.314 1.924", "Zr 2.715 2.351 -0.512", "Zr -2.193 -0.337 -2.939", "Hf 0.200 2.317 -2.962", "Zr -2.348 -2.900 -0.512", "O -3.635 0.973 0.898", "O 1.489 3.521 0.715"]}, "notes_on_the_results": {"doubts": ["The wall rested on only one side of the defect, so no band passes it, and the highest climb is only an estimate from the clean barrier."]}, "run_times": ["r²SCAN+rVV10 relaxation of the unit cell in our DFT code, with starts or steps proposed by the learned potential PET-MAD, and its Berry phases (12 atoms): 55 s on 8 vCPUs (AMD EPYC).", "r²SCAN+rVV10 relaxations and elastic bands of a clean wall in our DFT code, with starts or steps proposed by the learned potential PET-MAD (108 atoms): 3,581 s on 8 vCPUs (AMD EPYC).", "r²SCAN+rVV10 single points in our DFT code, with a search for lower electronic states (108 atoms): 784 s on 8 vCPUs (AMD EPYC).", "r²SCAN+rVV10 relaxations and elastic bands of the clean wall in the defect's cell, in our DFT code, with starts or steps proposed by the learned potential PET-MAD (216 atoms): 1,965 s on 32 vCPUs (AMD EPYC).", "r²SCAN+rVV10 relaxations of the defect with the wall at one place, in our DFT code, with starts or steps proposed by the learned potential PET-MAD, 6 runs (215 atoms): 444 to 790 s each on 16 vCPUs (AMD EPYC).", "r²SCAN+rVV10 relaxations in our DFT code, where the defect's forms at the wall's places differed, from each other's, 2 runs (215 atoms): 1,459 to 7,222 s each on 16 vCPUs (AMD EPYC, Intel Xeon).", "a search by the learned potential PET-MAD for forms of the defect with one anion moved far, and r²SCAN+rVV10 relaxations in our DFT code of any low ones, 6 runs (215 atoms): 188 to 487 s each on 16 vCPUs (AMD EPYC, Intel Xeon).", "r²SCAN+rVV10 single points in our DFT code, with a search for lower electronic states, 2 runs (215 to 216 atoms): 975 to 1,004 s each on 16 vCPUs (AMD EPYC, Intel Xeon).", "r²SCAN relaxation of the unit cell in our DFT code, with starts or steps proposed by the learned potential PET-MAD, and its Berry phases (12 atoms): 61 s on 8 vCPUs (AMD EPYC).", "r²SCAN single points in our DFT code, with a search for lower electronic states, 2 runs (215 to 216 atoms): 927 to 987 s each on 16 vCPUs (AMD EPYC, Intel Xeon).", "PBEsol relaxation of the unit cell in our DFT code, with starts or steps proposed by the learned potential PET-MAD, and its Berry phases (12 atoms): 62 s on 8 vCPUs (AMD EPYC).", "PBEsol single points in our DFT code, with a search for lower electronic states, 2 runs (215 to 216 atoms): 151 to 329 s each on 16 vCPUs (AMD EPYC, Intel Xeon).", "LDA relaxation of the unit cell in our DFT code, with starts or steps proposed by the learned potential PET-MAD, and its Berry phases (12 atoms): 55 s on 8 vCPUs (AMD EPYC).", "LDA single points in our DFT code, with a search for lower electronic states, 2 runs (215 to 216 atoms): 239 to 680 s each on 16 vCPUs (AMD EPYC, Intel Xeon).", "HSE06 relaxation of the unit cell in our DFT code, with starts or steps proposed by the learned potential PET-MAD (12 atoms): 60 s on 8 vCPUs (AMD EPYC).", "HSE06 single points in our DFT code, with a search for lower electronic states (216 atoms): 147 s on one H200.", "HSE06 single points in our DFT code, with a search for lower electronic states (215 atoms): 3,052 s on 32 vCPUs (Intel Xeon)."]}